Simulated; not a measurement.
{"formula": "GeIr2Se5", "space_group": "P2/m", "property": "band gap under pressure", "method": {"name": "r²SCAN+rVV10, from cells of slightly less and more volume with the shape and atoms relaxed, at 0 K", "program": "dft", "known_error": "In our tests of r²SCAN on nine mostly stiff crystals without moments, the gap's dE/d ln V was on average 1.0 eV from the measured one and its dE/dP 7 meV per GPa, though a soft crystal's error per GPa can be many times that."}, "notes": ["Its molecules, chains or layers are only weakly bound to one another, so the modulus, and any slope per GPa, is rough.", "The slopes leave out spin–orbit coupling, which can change them."], "caution": "The crystal's structure or ground state is in some doubt; see the notes after the results.", "values": {"gap_slope_with_pressure_meV_per_GPa": null, "gap_slope_with_log_volume_eV": null, "least_direct_gap_slope_with_log_volume_eV": 3.18, "hydrostatic_bulk_modulus_GPa": 39.4}, "structure": {"cell": {"a": 7.665, "b": 3.703, "c": 12.342, "beta": 102.93}, "sites": [["Ge", "2m", 0.1674, 0, 0.3343], ["Ir", "2m", 0.2545, 0, 0.1553], ["Ir", "2n", 0.248, 0.5, 0.844], ["Se", "2m", 0.1626, 0, 0.7049], ["Se", "2m", 0.3357, 0, 0.9733], ["Se", "2n", 0.0459, 0.5, 0.1067], ["Se", "2n", 0.2415, 0.5, 0.4586], ["Se", "2n", 0.4719, 0.5, 0.2308]], "relaxed_in": "r²SCAN+rVV10", "starting_structure": "a guess, made by putting other elements into another crystal's structure, and relaxing or resizing it with learned potentials"}, "ground_state": {"method": "r²SCAN+rVV10", "program": "dft", "energy_above_hull_meV_per_atom": 0, "band_gap_eV": 0.78, "band_gap_with_spin_orbit_eV": 0.8, "magnetic_order": "none"}, "notes_on_the_results": {"notes": ["With 2% less and more volume (steps of 0.02 in ln V), and the shape and atoms relaxed, the pressure changes by +0.95 and −0.63 GPa, which is a bulk modulus of 39.4 GPa. Each 1% of volume changes a by 0.12%, b by 0.07% and c by 0.78%, and the angles too.", "The r²SCAN+rVV10 gap changes by −45 meV when squeezed and by +8 meV when stretched. Those make no single slope, as the top of the valence bands moves to another k-point when squeezed. The squeezed side alone gives a dE/d ln V of 2.27 eV and the stretched side 0.38, and neither counts as a result.", "The least direct gap changes by −64 meV when squeezed and by +63 meV when stretched, so its dE/d ln V is 3.18 eV and its dE/dP is −80.6 meV per GPa.", "The remaining notes are on the crystal's structure and ground state.", "At its size, the gap in r²SCAN+rVV10 is typically 20 to 40% too narrow, by our tests, and can be under half the real one."]}, "run_times": {"this_property": ["r²SCAN+rVV10 relaxation in a fixed cell, 9 runs (16 atoms, 120 k-points): from 23 s (3 steps) to 47 s (5 steps) on 16 vCPUs (AMD EPYC), summing to 5.2 min.", "r²SCAN+rVV10 single point with band energies, 3 runs (16 atoms, 70 k-points): from 14 s (bands at 46 k-points) to 14 s (bands at 40 k-points) on 16 vCPUs (AMD EPYC), summing to 42 s.", "Together these used 95 vCPU-minutes."]}}